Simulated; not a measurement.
{"formula": "FeGa2Se4", "space_group": "I-4", "property": "electronic permittivity and Born charges", "method": {"name": "HSE06 perturbation theory, with the ions held, on the structure from r²SCAN, in its magnetic order and averaged over that order's domains", "program": "dft", "known_error": "In our tests of HSE06 on 15 magnetic insulators, beside four in which it gave no value or didn't finish, the electronic permittivity was typically 6% from the measured one, and no crystal's mean error was much over 10%, except in two compounds of Eu, whose values were 20 and 51% too high."}, "notes": ["Tensors have x along a and y in the plane of a and b, and a Born tensor is that of the atom at its site's listed position, with a row for each direction of the field. An element's sites are numbered in the structure's order.", "The structure's stability wasn't tested in HSE06.", "The remaining notes are on the crystal's structure and ground state.", "r²SCAN can choose the wrong magnetic order, or give one to a crystal that really has none."], "caution": "Some of these results are doubtful; see the notes after them.", "values": {"electronic_permittivity": 6.68, "refractive_index": 2.59, "principal_refractive_indices": null, "birefringence": null, "reflectance_below_the_gap": 0.195, "electronic_polarisability_Å3_per_formula_unit": 26.7, "electronic_permittivity_tensor": [[6.54, 0, 0], [0, 6.54, 0], [0, 0, 6.98]], "born_charges_e": [{"site": "Fe", "mean": 1.71, "tensor": [[1.86, 0.5, 0], [-0.5, 1.86, 0], [0, 0, 1.4]]}, {"site": "Ga1", "mean": 2.55, "tensor": [[2.7, -0.52, 0], [0.52, 2.7, 0], [0, 0, 2.27]]}, {"site": "Ga2", "mean": 2.64, "tensor": [[2.4, 0.23, 0], [-0.23, 2.4, 0], [0, 0, 3.12]]}, {"site": "Se", "mean": -1.73, "tensor": [[-1.68, -0.46, 0.44], [-0.35, -1.8, -0.5], [0.32, -0.95, -1.7]]}]}, "structure": {"cell": {"a": 5.649, "c": 10.729}, "sites": [["Fe", "2a", 0, 0, 0], ["Ga", "2b", 0, 0, 0.5], ["Ga", "2c", 0, 0.5, 0.25], ["Se", "8g", 0.2454, 0.2602, 0.8691]], "relaxed_in": "r²SCAN", "starting_structure": "a calculated one from the Alexandria database"}, "ground_state": {"method": "r²SCAN", "program": "dft", "energy_above_hull_meV_per_atom": 11, "magnetic_order": "antiferromagnetic"}, "notes_on_the_results": {"notes": ["The field's k-mesh was a little too coarse. So HSE06's response is corrected by half of the change that PBEsol+U shows from that mesh to a converged one, since HSE06's electronic permittivity changed by about that share in our tests. Uncorrected, the mean electronic permittivity is 6.61.", "PBEsol+U's response was solved in plane waves, with no estimate of the error that its k-mesh leaves.", "HSE06's response is static, so its permittivity and Born charges include any slow rearrangement of the open d shell, which needn't follow a field at the frequency of light. No birefringence or principal indices are given, since that slow part may make up most of the permittivity's anisotropy.", "Where the gap without exact exchange is narrow or closed, as it is here, HSE06's electronic permittivity can be far off.", "The indices and the reflectance, at normal incidence, follow from the electronic permittivity, and the polarisability is by Clausius and Mossotti's relation. A single permittivity is a mean over directions, and the single index and the reflectance follow from the mean electronic permittivity.", "The remaining notes are on the crystal's structure and ground state.", "Another structure of this formula, one from the Materials Project in space group P-42m, lies 7 meV per atom below the crystal.", "Without a U, the gap in r²SCAN of a compound with moments on an open d shell can be several times too narrow."]}, "run_times": {"this_property": ["HSE06 single point (14 atoms, 32 k-points, spin-polarised): 57 s on 16 vCPUs (AMD EPYC).", "HSE06 DFPT permittivity and Born charges with their ground state (14 atoms, 32 k-points, spin-polarised): 3.3 h on 32 vCPUs (Intel Xeon).", "PBEsol+U single point, 4 runs (14 atoms, spin-polarised): from 19 s (18 k-points, light settings) to 80 s (32 k-points) on 4 vCPUs (Intel Xeon), summing to 2.8 min.", "PBEsol+U single point (14 atoms, 126 k-points, spin-polarised): 79 s on 16 vCPUs (Intel Xeon).", "PBEsol+U search for the lowest filling of the orbitals, 2 runs (14 atoms, 12 k-points, spin-polarised, light settings): 43 s to 3.1 min each on 4 vCPUs (Intel Xeon).", "PBEsol+U single point with band energies, 3 runs (14 atoms, 126 k-points, spin-polarised): from 24 s (bands at 66 k-points) to 1.7 min (bands at 134 k-points) on 16 vCPUs, summing to 2.9 min.", "PBEsol+U DFPT permittivity and Born charges with their ground state, 2 runs (14 atoms, spin-polarised): 11 min (32 k-points) and 18 min (60 k-points) on 16 vCPUs (Intel Xeon).", "PBEsol+U DFPT permittivity and Born charges with their ground state (14 atoms, 192 k-points, spin-polarised): 17 min on 60 vCPUs (Intel Xeon).", "Together these used 133 vCPU-hours."]}}